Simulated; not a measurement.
{"formula": "Ba6Bi2SbP", "space_group": "P2_1/c", "property": "relaxed structure and formation energy", "method": {"name": "r²SCAN+rVV10", "program": "dft", "known_error": "On compounds with a large volume per atom in our tests, it missed measured formation enthalpies by 0.06 eV per atom and volumes by 1.7% on average. Its competing phases and elements may have used one too. Put on one zero, their energies agreed within 0.13 meV per atom in nine of ten, but about one magnetic run in fifty ended in another state."}, "notes": ["A learned potential took the relaxation's first steps, and DFT finished it. No distortion of lower symmetry was looked for, except any that an order of spins or orbitals brings, so the crystal may be unstable against one.", "The values with spin–orbit coupling rest on a further run, with no atom moved. All the others leave it out.", "The hull is built from a list of measured and predicted phases of these elements, in the same method. Most of those were relaxed by a learned potential and then loosely by DFT, which in a few left the potential's cell as it was.", "Without spin–orbit coupling, which lowers free atoms of Tl, Pb, Bi and Po, the cohesive energy is too high.", "A label such as Ba1 counts that element's sites, in the structure's order.", "Our list of phases has no other structure of this formula, so none was compared.", "Without spin–orbit coupling, the gap in r²SCAN+rVV10 of a compound of Pb, Bi or Po can be far wider than the real one, as it is in PbTe and Bi₂Te₃.", "With spin–orbit coupling a gap in r²SCAN+rVV10 is usually too narrow, so it needn't be nearer the real one than the gap without."], "values": {"formation_energy_eV_per_atom": -1.186, "energy_above_hull_meV_per_atom": 45, "cohesive_energy_eV_per_atom": 3.67, "band_gap_eV": 0.94, "gap_is_direct": true, "least_direct_gap_eV": 0.94, "density_g_per_cm3": 5.05, "volume_Å3_per_atom": 45.9, "magnetic_order": "none", "formation_energy_with_spin_orbit_eV_per_atom": -1.181, "band_gap_with_spin_orbit_eV": 0.77, "least_direct_gap_with_spin_orbit_eV": 0.77, "dimensions_of_bonding": 3, "is_polar": false, "nearest_neighbours_Å": {"Ba–P": 3.15, "Ba–Sb": 3.37, "Ba–Bi": 3.51}, "neighbours": {"Ba1": "1 P at 3.15 Å, 1 Sb at 3.42 Å and 3 Bi (1 at 3.54, 1 at 3.90 and 1 at 4.30 Å)", "Ba2": "1 P at 3.22 Å, 1 Sb at 3.37 Å, 3 Bi (1 at 3.56, 1 at 3.88 and 1 at 4.32 Å) and 4 Ba at 4.29 to 4.53 Å", "Ba3": "1 P at 3.16 Å, 1 Sb at 3.37 Å and 2 Bi at 3.51 and 3.55 Å [BaPSbBi₂, with angles of 90 to 135°]", "Bi": "8 Ba at 3.51 to 4.32 Å", "Sb": "6 Ba (4 at 3.37 and 2 at 3.42 Å) [octahedron, angles 84 to 96°]", "P": "6 Ba (2 at 3.15, 2 at 3.16 and 2 at 3.22 Å) [PBa₆ octahedron, angles 85 to 95°]"}, "lowest_mixture_of_other_formulas": [{"formula": "Ba3BiP", "space_group": "Pnma", "share_of_atoms": 0.5, "formation_energy_eV_per_atom": -1.223, "structure_is_by_analogy": true}, {"formula": "Ba3Bi2", "space_group": "I-42d", "share_of_atoms": 0.25, "formation_energy_eV_per_atom": -1.177, "structure_is_by_analogy": true}, {"formula": "Ba3Sb2", "space_group": "Pnma", "share_of_atoms": 0.25, "formation_energy_eV_per_atom": -1.299, "structure_is_from": "our own calculations"}], "energy_above_that_mixture_meV_per_atom": 45}, "structure": {"cell": {"a": 8.42, "b": 9.091, "c": 14.648, "beta": 125.04}, "sites": [["Ba", "4e", 0.1304, 0.181, 0.4357], ["Ba", "4e", 0.2569, 0.6978, 0.4319], ["Ba", "4e", 0.3959, 0.0655, 0.2595], ["Bi", "4e", 0.2219, 0.0799, 0.7494], ["Sb", "2a", 0, 0, 0], ["P", "2d", 0.5, 0, 0.5]], "relaxed_in": "r²SCAN+rVV10", "before_relaxation": {"source": "a calculated one from the Alexandria database", "space_group": "P2_1/c", "cell": {"a": 8.488, "b": 9.17, "c": 14.821, "beta": 124.72}, "sites": [["Ba", "4e", 0.1312, 0.1802, 0.4364], ["Ba", "4e", 0.2559, 0.6984, 0.4312], ["Ba", "4e", 0.3937, 0.0635, 0.2594], ["Bi", "4e", 0.2202, 0.0803, 0.7487], ["Sb", "2a", 0, 0, 0], ["P", "2d", 0.5, 0, 0.5]]}}, "notes_on_the_results": {"notes": ["The formation energy is relative to bcc Ba, rhombohedral Bi, rhombohedral Sb and black P (measured enthalpies usually start from red P or else from white P, which lies higher).", "No moments survive from a start with parallel spins.", "The band gap is direct, at Γ. The valence bands are as high at the zone-boundary point k = (0.5, 0.5, −0.5), to within 0.01 eV. Here k is in the reciprocal axes of the conventional cell.", "Spin–orbit coupling changes the gap by at most a third, and on average narrows the direct gaps by under a third of the least one, so the bands are taken not to be inverted by it."]}, "run_times": {"relaxation_and_ground_state": ["The learned potential PET-MAD, first guess at the structure, which DFT may not use (20 atoms): 10 s on 4 vCPUs (Intel Xeon).", "r²SCAN+rVV10 single point, 2 runs (20 atoms): 11 s (12 k-points, spin-polarised) and 11 s (18 k-points) on 16 vCPUs (AMD EPYC).", "r²SCAN+rVV10 relaxation, 2 runs (20 atoms): 20 s (54 k-points, 2 steps) and 28 s (24 k-points, 6 steps) on 16 vCPUs (AMD EPYC).", "r²SCAN+rVV10 single point with band energies, 3 runs (20 atoms, 24 k-points): from 20 s (bands at 17 k-points) to 41 s (bands at 78 k-points) on 16 vCPUs (AMD EPYC), summing to 83 s.", "r²SCAN+rVV10+SOC single point with band energies, 2 runs (20 atoms, 18 k-points): 36 s (bands at 12 k-points) and 50 s (with a search for the band edges over many further k-points) on 16 vCPUs (AMD EPYC).", "Together these used 64 vCPU-minutes."]}}